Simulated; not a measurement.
{"formula": "Hf2Pd2Al", "space_group": "P4/mbm", "property": "electric field gradients and quadrupole couplings", "method": {"name": "r²SCAN", "program": "our DFT code", "known_error": "In our tests on 74 crystals, 83 quadrupole couplings of various elements lay typically 10% from the measured ones, and within 25% four times in five, though small ones can be far off."}, "notes": ["The gradients are for atoms at rest. Vzz is the tensor's principal value of largest size. A coupling is the size of eQVzz/h, for the isotope's tabulated quadrupole moment Q (Stone, IAEA, INDC(NDS)-0833, 2021).", "Spin–orbit coupling is left out, which can move the gradients at and beside Hf. In our tests it moved some heavy elements' by next to nothing, and Bi's in Bi₂Se₃ by over half.", "The gradient at Pd is what is left of large parts that cancel. In our repeats of gradients over 0.3 × 10²¹ V/m² that passed our other checks, our DFT code's and VASP's sizes differed by over a quarter at 3 of 36 sites of Pd and 12 of 55 of Pt."], "caution": "Some of these results are doubtful; see the notes after them.", "structure": {"cell": {"a": 7.331, "c": 3.377}, "sites": [["Hf", "4g", 0.1705, 0.6705, 0], ["Pd", "4h", 0.3689, 0.8689, 0.5], ["Al", "2b", 0, 0, 0.5]], "relaxed_in": "r²SCAN", "starting_structure": "a calculated one from the Alexandria database"}, "values": {"sites": {"Hf": {"Vzz_1e21_V_per_m2": 17.2, "asymmetry": 0.47, "isotope": "177Hf", "quadrupole_coupling_size_MHz": 1399, "highest_NQR_line_MHz": 293}, "Pd": {"Vzz_1e21_V_per_m2": 11.3, "asymmetry": 0.37, "isotope": "105Pd", "quadrupole_coupling_size_MHz": 180, "highest_NQR_line_MHz": 52.5}, "Al": {"Vzz_1e21_V_per_m2": 1.73, "asymmetry": 0.0, "Vzz_axis": "along c", "isotope": "27Al", "quadrupole_coupling_size_MHz": 6.14, "highest_NQR_line_MHz": 1.84}}}, "ground_state": {"method": "r²SCAN", "program": "our DFT code", "energy_above_hull_meV_per_atom": 64, "magnetic_order": "none"}, "notes_on_the_results": {"notes": ["By Löwdin's projections, Al's p orbital along the axis of Vzz holds 0.74 electrons, and the two across it 0.90 each on average. These counts move charge from anions to cations, so they compare only between sites with like neighbours, and to about 0.03 electron. In our tests an imbalance of under 0.2 electron followed the gradient poorly.", "At Hf and Pd, a coarser mesh of k-points may change the gradient by up to a quarter, or by 0.04 × 10²¹ V/m² where it is small."]}, "run_times": {"this_property": ["Our DFT code, r²SCAN single point with electric field gradients (10 atoms, 2,160 k-points): 34 s on 16 vCPUs (Intel Xeon).", "Our DFT code, r²SCAN single point with electric field gradients (10 atoms, 936 k-points): 46 s on 4 vCPUs (Intel Xeon).", "Our DFT code, r²SCAN single point (10 atoms, 500 k-points): 41 s on 4 vCPUs (Intel Xeon).", "Together these used 15 vCPU-minutes."]}}